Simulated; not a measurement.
{"formula": "Sc5FeCu4", "space_group": "P4/mmm", "property": "magnetic ground state among collinear orders", "method": {"name": "r²SCAN", "program": "dft", "known_error": "On metals of V to Ni other than oxides and halides in our tests, it told rightly whether a magnet has a net moment or is an antiferromagnet in 82 of 96, made strong magnets' net moments 14% too large on average, and gave moments to 13 of 22 that have no magnetic order. Its competing phases and elements may have used any of our builds. Put on one zero, their energies agreed within 0.13 meV per atom in nine of ten, but about one magnetic run in fifty ended in another state."}, "notes": ["The moments are spins alone, and a site's is that within a sphere whose radius is about 0.4 of its atom's shortest bond.", "A label such as Sc3 counts that element's sites, in the structure's order.", "Moments that are too large can reverse the polarisation's sign, as they do in iron.", "r²SCAN puts the magnetic metals Cr, Fe and Co too low in energy beside many of their compounds, so one that has been made can seem unstable, most of all where that element is among its competing phases.", "In our tests r²SCAN made most magnetic metals' net moments too large, a few by over half. A weak moment can be several times too large, and even a large one may not be real."], "caution": "Some of these results are doubtful; see the notes after them.", "structure": {"cell": {"a": 3.218, "c": 16.346}, "sites": [["Sc", "1a", 0, 0, 0], ["Sc", "2g", 0, 0, 0.1993], ["Sc", "2g", 0, 0, 0.401], ["Fe", "1d", 0.5, 0.5, 0.5], ["Cu", "2h", 0.5, 0.5, 0.0996], ["Cu", "2h", 0.5, 0.5, 0.2986]], "relaxed_in": "r²SCAN", "starting_structure": "a calculated one from the Alexandria database"}, "values": {"magnetic_order": "ferromagnetic", "kind_of_order_is_decided_in_this_method": false, "net_moment_μB_per_formula_unit": 1.31, "magnetisation_T": 0.09, "site_moments_μB": {"Sc3": -0.31, "Fe": 2.48}, "spin_polarisation_at_fermi_level_percent": -21, "list_of_orders": [{"order": "parallel spins", "energy_meV_per_magnetic_atom": 0}, {"order": "spins opposed in none of the Fe–Fe pairs at 3.23 Å, none at 4.56 Å and all at 16.19 Å", "energy_meV_per_magnetic_atom": 3.9}, {"order": "spins opposed in 1/4 of the Fe–Fe pairs at 3.23 Å, half at 4.56 Å and none at 16.19 Å", "energy_meV_per_magnetic_atom": 62}, {"order": "spins opposed in half of the Fe–Fe pairs at 3.23 Å, all at 4.56 Å and all at 16.19 Å", "energy_meV_per_magnetic_atom": 69}, {"order": "spins opposed in all of the Fe–Fe pairs at 3.23 Å, none at 4.56 Å and none at 16.19 Å (1.3 μB on Fe)", "energy_meV_per_magnetic_atom": 152}]}, "ground_state": {"method": "r²SCAN", "program": "dft", "energy_above_hull_meV_per_atom": 49}, "notes_on_the_results": {"notes": ["By their coarse meshes of k-points, the list's energies can be several meV off.", "The polarisation is averaged over about 0.1 eV, and is negative since it favours the minority spin.", "The magnetic order is undecided, since the lowest states are too close to rank with confidence. One of them has opposed spins and no net moment, and the values are for another. The opposed moments on Sc are too small to count in the order's name, and over 0.5 μB they would make it ferrimagnetic.", "This is the lowest state found from 14 collinear starts. The list's distances and energies, per Fe, are from rougher runs with fewer k-points, on the structure relaxed from parallel spins. With the two compared states relaxed and with the full k-points, the best other state lies 1.8 meV per Fe higher. The list leaves out further states, from +89 up."]}}